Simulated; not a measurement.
{"step": "SiHCl3* → SiHCl2* + Cl*", "covered_by": "PF3*, 2 in the cell, or 1.8 a nm²", "face": "CoSi₂(111)", "about": "Part of a network of reactions for the thermal atomic layer deposition of CoSi2 on itself. The slab was cut from the crystal at rev-vdW-DF2's lattice (a = 5.349 Å), and is 10.7 Å thick, with its lowest 50% of atoms held and Si outermost. In rev-vdW-DF2 it had the lowest surface energy of 18 endings of 9 low-index faces that aren't polar, each in its smallest cell, at chemical potentials midway between those of the film's equilibria with its two neighbouring solids. In rev-vdW-DF2's tests of this slab with Cl, CO and an adatom, a finer k-mesh than the energies' moved an energy of adsorption by up to 0.02 eV (1.6%), a wider cell (where the site was the same) by 0.01 eV (1.2%), and more held layers by 0.09 eV (7.5%), where the percentages are of those energies' mean size.", "method": "Plane-wave PAW DFT in our DFT code. rev-vdW-DF2 made the structures and vibrations, from starts that learned potentials proposed, and r²SCAN+rVV10, optB88-vdW and RPBE are single points on those structures. optB88-vdW is close kin to rev-vdW-DF2, so their agreement shows little. RPBE has no dispersion, so it binds large fragments too weakly, to the slab and to each other. A star marks what is adsorbed. Energies are electronic, with no zero-point energy unless they say so. PET-MAD ran with D3 dispersion. The slab is Co36Si72, with its lowest 54 atoms held, in a cell of 1.12 nm² by 30 Å, with a dipole correction. Its k-mesh is 2×2 shifted for structures and 3×3 shifted for energies, which are extrapolated from a Gaussian smearing of 0.2 eV. Each energy had a search for lower electronic states. rev-vdW-DF2's also tested for a magnet, and the other methods have spin only where it found one. In a bond or a structure the slab's atoms are marked (s) and the layer's (l), and z is from the slab's highest atom under the layer alone. Atoms count as bonded within 1.22 times the sum of their covalent radii plus 0.1 Å, and hollows of different stacking aren't told apart. Wavenumbers are with the slab held still, so by the reduced mass the stretch of a bond to one of its atoms is too low, by up to about half where that atom is much the lighter. The layer is held still too, so the stretch of a heavy atom's bond to one of its light atoms can be several times too low. The layer's copies are spectators, and whatever the equation names is added to them. Every structure has that same count, which stay whole on the slab but are arranged anew, and its energy is taken against the layer alone, as its own search arranged it, which needn't be the lowest way. What is added can squeeze the spectators into the rest of a small cell, which can cost more than on a wide face at this coverage. Only a metal atom that is added, bare or in a complex, may bond to spectators, and not if one of its ligands is their like. Any other bond to one counts as another species, and so as another step. Whether such a layer would form, or last at a process's temperature, isn't tested here. Each reactant and product is at its lowest found, in a cell of its own with the whole layer. But SiHCl3* was sought by landing the free molecule, so a lower form may lie behind a barrier. A path may pass through such a form, and the values still count from the given one.", "the_layer_alone_in_rev-vdW-DF2": {"copies_by_their_bonds": {"P to 1 Co": 2}}, "search": "The learned potential PET-MAD began 18 scans and 40 guesses with the bonds half made, tried tops in 80 further arrangements of the spectators, and refined the lowest. DFT tried 2 of its lowest paths, and a lower one may exist. Moves between sites, of the spectators too, are taken to be faster than the step.", "known_errors": ["Against 15 barriers of small molecules on Ru, Rh, Ir and NiAl, derived from measurements (three are those of functionals that match molecular beams, one of them RPBE), the mean absolute error was 0.41 eV (46% of the mean size) in rev-vdW-DF2, 0.50 (55%) in r²SCAN+rVV10, 0.35 (39%) in optB88-vdW and 0.16 (18%) in RPBE. On average rev-vdW-DF2 put the 7 from the gas 0.56 eV (77%) too low, the 5 splittings on the surface 0.29 eV (31%) too low and the 3 recombinations 0.28 eV (22%) too high. In rev-vdW-DF2, 29 differences between them of over 0.2 eV (0.87 on average) were 58% off, and 86% had the right sign. So rev-vdW-DF2 missed our pass mark (0.2 eV and 25%, with differences under 50% off and 85% right in sign). RPBE met it. Trends between faces are barely tested. No measured case had a halogen, a precursor or a large ligand, or was on Mo or a silicide.", "That check is of clean faces. Among spectators only two values were checked, water's binding among O on Ru and CO's barrier to burning among O on Rh (with 0.44 of a layer, against the measured 0.5), and the mean absolute error was 0.18 eV (20% of the mean size) in rev-vdW-DF2, 0.33 (37%) in r²SCAN+rVV10, 0.18 (21%) in optB88-vdW and 0.27 (30%) in RPBE. These are too few for a pass.", "A lower arrangement may exist. A fragment that is no step's reactant has seldom had such a start.", "Of 161 random states and tops on covered faces, a search twice as long from another seed found one lower by over 0.1 eV for 29 (18%), by 1.12 eV at most, and only a higher one for 25. It found one for 1 of the 2 that had none.", "In 14 random cases with no spin in the narrower cells, VASP's r²SCAN+rVV10 gave the saddles' heights over their two ends within 0.008 eV of this program's on average (1.0% of their mean size), and 0.04 eV at worst."], "outcome": "The top is a saddle that was converged on DFT's forces, with a negative curvature along its mode. DFT relaxations from its two sides gave the structures before and after it. Those could stop at 0.05 eV/Å, so either may be a shelf and no true minimum.", "top_above_the_reactants_eV": {"covered": {"rev-vdW-DF2": 1.18, "r²SCAN+rVV10": 1.24, "optB88-vdW": 1.24, "RPBE": 1.5, "range": "0.32 eV, 25% of their mean size (0.06 eV without RPBE)"}, "clean": {"rev-vdW-DF2": 1.02, "r²SCAN+rVV10": 1.0, "optB88-vdW": 1.11, "RPBE": 1.32}}, "top_above_the_free_molecule_eV": {"covered": {"rev-vdW-DF2": 0.69, "r²SCAN+rVV10": 0.75, "optB88-vdW": 0.61, "RPBE": 1.73, "range": "1.12 eV, 119% of their mean size (0.14 eV without RPBE)", "signs": "agree"}, "clean": {"rev-vdW-DF2": 0.63, "r²SCAN+rVV10": 0.59, "optB88-vdW": 0.61, "RPBE": 1.54}}, "top_above_the_products_eV": {"covered": {"rev-vdW-DF2": 1.77, "r²SCAN+rVV10": 1.97, "optB88-vdW": 1.72, "RPBE": 1.77, "range": "0.25 eV, 14% of their mean size (0.25 eV without RPBE)"}, "clean": {"rev-vdW-DF2": 1.79, "r²SCAN+rVV10": 1.96, "optB88-vdW": 1.72, "RPBE": 1.68}}, "reaction_energy_eV": {"covered": {"rev-vdW-DF2": -0.6, "r²SCAN+rVV10": -0.73, "optB88-vdW": -0.48, "RPBE": -0.28, "range": "0.45 eV, 86% of their mean size (0.25 eV without RPBE)", "signs": "agree"}, "clean": {"rev-vdW-DF2": -0.77, "r²SCAN+rVV10": -0.96, "optB88-vdW": -0.62, "RPBE": -0.36}}, "rise_of_the_top_from_the_clean_face_eV": {"rev-vdW-DF2": 0.06, "r²SCAN+rVV10": 0.16, "optB88-vdW": 0.0, "RPBE": 0.19, "range": "0.19 eV, 185% of their mean size (0.16 eV without RPBE)", "signs": "too near zero to tell"}, "rates": {"about": "By transition-state theory, at kT/h over the highest in free energy of the top and the two sides, with no tunnelling, diffusion or count of equivalent paths. Where two fragments meet, a constant is per site, and is to be multiplied by both coverages. The adsorbate's atoms vibrate harmonically on a rigid slab, with imaginary modes and those under 50 cm⁻¹ raised to that, which understates the entropy of what is loosely bound. They leave out the layer's own vibrations and the entropy of its arrangements.", "°C": [200, 300, 400], "forward": {"rev-vdW-DF2_zero_point_change_to_the_top_eV": -0.03, "rev-vdW-DF2_prefactor_over_the_top_at_300_°C_per_s": "1.7e+12", "log10_rate_constant_per_s": {"rev-vdW-DF2": [-0.1, 2.1, 3.6], "r²SCAN+rVV10": [-0.8, 1.5, 3.1], "optB88-vdW": [-0.8, 1.5, 3.1], "RPBE": [-3.5, -0.7, 1.2], "range": [3.4, 2.8, 2.4], "range_without_RPBE": [0.7, 0.6, 0.5]}}, "backward": {"rev-vdW-DF2_zero_point_change_to_the_top_eV": 0.0, "rev-vdW-DF2_prefactor_over_the_top_at_300_°C_per_s": "6.1e+12", "log10_rate_constant_per_s": {"rev-vdW-DF2": [-6.1, -2.8, -0.5], "r²SCAN+rVV10": [-8.2, -4.5, -2.0], "optB88-vdW": [-5.6, -2.3, -0.1], "RPBE": [-6.1, -2.8, -0.5], "range": [2.6, 2.2, 1.9], "range_without_RPBE": [2.6, 2.2, 1.9]}}, "from_the_gas": {"about": "Of an ideal gas that is trapped at every collision, and then either leaves or takes this step, on 15 sites a nm². It assumes a free way to where the path begins, which may be a ready hole in the layer, so the real chance may be orders of magnitude lower.", "collisions_per_site_and_s_at_10_Pa": [6900.0, 6300.0, 5800.0], "log10_chance_per_collision_if_the_way_in_is_free": {"rev-vdW-DF2": [-11.4, -10.0, -8.9], "r²SCAN+rVV10": [-12.1, -10.5, -9.3], "optB88-vdW": [-10.5, -9.2, -8.3], "RPBE": [-22.5, -19.1, -16.6], "range": [12.0, 9.9, 8.3], "range_without_RPBE": [1.6, 1.3, 1.0]}}}, "in_rev-vdW-DF2": {"apart": {"SiHCl3*": "it lies clear of the slab", "Cl*": "Cl to 1 Si", "SiHCl2*": "Si to 1 Co and 2 Si"}, "along_the_path": {"before": {"eV_against_the_top_on_the_structures_mesh": -1.17, "parting_Si2–Cl4_Å": 2.05, "bonded": "it lies clear of the slab"}, "top": {"eV_against_the_top_on_the_structures_mesh": 0.0, "parting_Si2–Cl4_Å": 2.31, "bonded": "Cl to 1 Si"}, "after": {"eV_against_the_top_on_the_structures_mesh": -1.43, "parting_Si2–Cl4_Å": 3.2, "bonded": "Si to 1 Co and 2 Si; Cl to 1 Si"}}, "at_the_top": {"bonds_to_the_slab_Å": {"Cl4–Si(s)": [2.35]}, "own_bonds_Å": {"Cl1–Si2": 2.06, "Si2–H3": 1.48, "Si2–Cl4": 2.31, "Si2–Cl5": 2.09}, "bader_charge_e": -0.29, "bader_charges_e": {"Cl1": -0.72, "Si2": 2.42, "H3": -0.6, "Cl4": -0.67, "Cl5": -0.72}, "work_function_eV": {"the_layer_alone": 5.28, "with_it": 5.14}, "wavenumbers_cm-1": "171i 23 35 51 60 93 117 161 197 254 456 528 678 926 2186", "to_the_nearest_spectators_Å": ["Cl4–F(l) 3.30", "Cl1–F(l) 3.74"], "structure_Å": "Cl1 0.00 0.00 3.14; Si2 -0.71 1.91 2.87; H3 -1.29 2.39 4.15; Cl4 -2.91 1.46 2.31; Cl5 0.92 3.22 2.82; Si(s) -3.00 1.05 -0.01; F(l) -5.59 -0.45 2.58; F(l) 0.06 -3.70 2.59"}}, "notes": ["In RPBE the reactant lies above the free molecule at this structure, so barriers and rates from that state mean little there."], "run_times": ["a search for a fragment's layers with the learned potential PET-MAD (144 atoms): 6,274 s on 16 vCPUs (AMD EPYC).", "anneals by molecular dynamics, and relaxations with a learned potential, and not DFT (116 atoms): 152 s on one shared H100.", "relaxations with a learned potential, and not DFT (116 atoms): 1 s on one shared H100.", "rev-vdW-DF2 relaxation of a slab in our DFT code, 3 runs (116 atoms): 50 to 92 s each on 16 vCPUs (AMD EPYC).", "rev-vdW-DF2 single point on a slab in our DFT code, with a search for lower electronic states, 4 runs (116 to 121 atoms): 32 to 612 s each on 16 vCPUs (AMD EPYC, Intel Xeon).", "a search for a fragment's poses with the learned potential PET-MAD (113 atoms): 475 s on 16 vCPUs (AMD EPYC).", "a search for a step's saddles with the learned potential PET-MAD, 2 runs (113 to 121 atoms): 1,811 to 3,108 s each on 16 vCPUs (AMD EPYC).", "a search for a fragment's poses among spectators with the learned potential PET-MAD (121 atoms): 347 s on 16 vCPUs (Intel Xeon).", "rev-vdW-DF2 search for a saddle and its ends in our DFT code, with the learned potential PET-MAD choosing the steps (121 atoms): 817 s on 16 vCPUs (AMD EPYC).", "r²SCAN+rVV10 single point on a slab in our DFT code, with a search for lower electronic states, 2 runs (116 to 121 atoms): 388 to 425 s each on 16 vCPUs (AMD EPYC).", "optB88-vdW single point on a slab in our DFT code, with a search for lower electronic states, 2 runs (116 to 121 atoms): 61 to 144 s each on 16 vCPUs (AMD EPYC, Intel Xeon).", "RPBE single point on a slab in our DFT code, with a search for lower electronic states, 2 runs (116 to 121 atoms): 46 to 74 s each on 16 vCPUs (AMD EPYC).", "rev-vdW-DF2 force constants of an adsorbate by finite differences in our DFT code (121 atoms): 421 s on 16 vCPUs (AMD EPYC)."]}